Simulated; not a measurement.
{"property": "migration barrier, by several methods", "host": "Si2N2O", "host_structure": "orthorhombic", "defect": "interstitial He", "charge": 0, "unpaired_electrons": 0, "definition": "The highest point of the lowest path that was found on which the guest can travel without end in at least one direction, counted from the defect's lowest form (a form is a relaxed local minimum), at a fixed charge and spin. As for diffusion in equilibrium, the path needn't pass through that form, though a guest that starts there has to get out of it first. The guest may take a host atom's site while that atom stays beside it (within 3.3 Å for the lowest form, unless the path has a lower one, and about 4.7 Å on the way, or 0.3 Å more in the larger cell). It leaves out the energy to form the defect, and any trapping at others. That path is r²SCAN's, for travel along [0 0 1]. Only this charge was tried. It needn't be the stable one at a given Fermi level.", "in_every_method": "The structures are r²SCAN's, in fixed supercells on the host's r²SCAN lattice, and the other methods' values are at those. A method shares the doubts of those that it builds on. There is no zero-point, thermal or spin–orbit term, and the two functionals have no added dispersion term. The values are for supercells with no spin polarisation, and a state with opposite moments on two parts of the defect can be lower.", "check_against_measurements": "The only measured barriers of interstitials in oxides were of H, Li and He in TiO₂, SnO₂ and In₂O₃. The methods agreed far better with each other than with those. The search can miss a lower form or path, which no later method would mend, and a measured barrier can include trapping or be along a harder direction.", "methods": [{"method": "r²SCAN", "program": "dft", "how": "Plane-wave PAW DFT, on the host's r²SCAN lattice, with the supercell fixed and all atoms free. Forms were relaxed from many starts and joined by climbing-image elastic bands, in r²SCAN at 420 eV, in 80 sites with one mean-value k-point. The search then went on from its low forms and hops in 240 sites with the Γ point. In all it took 61 relaxations and 14 bands in r²SCAN. r²SCAN's barrier is from single points on the deciding structures, at 520 eV with one mean-value k-point. Those runs were made earlier, and aren't among the times below.", "known_error": "It missed 5 measured barriers in oxides by 0.42 eV on average (at worst 1.16 too low).", "barrier_eV": 0.23}, {"method": "HSE06", "program": "dft", "how": "r²SCAN's value, plus the change from r²SCAN to HSE06 in self-consistent single points, in 80 sites at 520 eV with one mean-value k-point.", "known_error": "It missed 5 measured barriers in oxides by 0.44 eV on average (at worst 1.17 too low).", "barrier_eV": 0.23}, {"method": "RPA+ on r²SCAN's orbitals", "program": "dft", "how": "r²SCAN's value, plus the change from r²SCAN to exact exchange with random-phase correlation and a local short-range correction, evaluated once on r²SCAN's orbitals. That is for the whole cell of 80 sites at 500 eV, without the cores' correlation, at the one k-point (½, ½, 0).", "known_error": "It missed 5 measured barriers in oxides by 0.47 eV on average (at worst 1.16 too low). Another k-point moved its change by up to 0.24 eV in a test with a small gap, and by 0.03 or less in four others.", "barrier_eV": 0.24, "each_run_with_its_scf": ["8.4 minutes on 32 vCPUs, with 16 GiB", "25.0 minutes on 32 vCPUs, with 16 GiB"]}, {"method": "RPA+ on HSE06's orbitals", "program": "dft", "how": "HSE06's value, plus the change from HSE06 to exact exchange with random-phase correlation and a local short-range correction, evaluated once on HSE06's orbitals. That is for the whole cell of 80 sites at 500 eV, without the cores' correlation, at the one k-point (½, ½, 0).", "known_error": "It missed 5 measured barriers in oxides by 0.47 eV on average (at worst 1.16 too low). Other k-points moved its change by up to 0.05 eV in five hops in Si and Ge.", "barrier_eV": 0.24, "each_run_with_its_scf": ["9.2 minutes on 32 vCPUs, with 24 GiB", "9.7 minutes on 32 vCPUs, with 24 GiB"]}, {"method": "CCSD(T) embedded in RPA+", "program": "dft", "how": "The value in RPA+ on HSE06's orbitals, plus the change when coupled cluster with singles, doubles and perturbative triples replaces it for 50 electrons on and around 1 He, 2 O, 4 N and 2 Si, in the same cell and at the same k-point. It keeps about 8 to 11 virtual natural orbitals for each occupied one, with an MP2 correction for more. The rest of the crystal stays in RPA+.", "known_error": "It missed 5 measured barriers in oxides by 0.46 eV on average (at worst 1.13 too low). A larger region or more virtual orbitals moved it by up to 0.03 eV in five simple closed-shell hops.", "barrier_eV": 0.24, "each_run_with_its_scf_and_rpa": ["27.5 minutes on 32 vCPUs, with 28 GiB", "25.2 minutes on 32 vCPUs, with 27 GiB"]}], "warnings_in_those_runs": {"correlation_precision": "With these settings, the correlated method runs partly below double precision."}, "structures": {"about": "r²SCAN's places in the smaller cell, in Å, of the atoms near the change, at the minimum and then at the saddle, where like atoms are paired by nearness. The saddle needn't lie beside the minimum, so the arrows needn't show a single hop, and an atom's periodic image may be nearer to the guest than the place that is shown. A star marks CCSD(T)'s region.", "unit_cell_ang": [[8.884, 0.0, 0.0], [0.0, 5.501, 0.0], [0.0, 0.0, 4.856]], "supercell_ang": [[8.884, -5.501, 0.0], [8.884, 5.501, 0.0], [0.0, -5.501, 9.712]], "atoms": ["He* 0.00 0.00 0.00 → 0.00 0.70 1.09", "O* 0.00 -0.98 2.24 → 0.00 -1.10 2.28", "O* 0.00 2.32 -0.24 → 0.00 2.40 -0.34", "N* -1.97 -1.44 -0.75 → -1.92 -1.43 -0.73", "N* 1.98 -1.45 -0.75 → 1.92 -1.43 -0.73", "N* -2.49 -0.04 1.69 → -2.46 -0.05 1.70", "N* 2.48 -0.04 1.69 → 2.46 -0.05 1.70", "Si* -1.58 2.58 0.02 → -1.57 2.60 0.00", "Si* 1.58 2.58 0.02 → 1.57 2.60 0.00", "O 0.00 -0.97 -2.63 → 0.00 -0.97 -2.67", "N -1.94 2.71 1.69 → -1.92 2.71 1.68", "N 1.94 2.71 1.69 → 1.92 2.71 1.68", "Si -2.87 -0.19 0.02 → -2.84 -0.19 0.02", "Si 2.87 -0.19 0.02 → 2.84 -0.19 0.02", "N 2.48 1.32 -0.74 → 2.47 1.32 -0.74", "N -2.48 1.32 -0.74 → -2.46 1.32 -0.74", "Si 1.58 -1.29 2.45 → 1.59 -1.32 2.46", "Si -1.58 -1.29 2.45 → -1.59 -1.32 2.46", "Si 1.58 -1.29 -2.41 → 1.57 -1.29 -2.41", "Si -1.58 -1.29 -2.41 → -1.57 -1.29 -2.41", "Si 2.87 1.46 2.44 → 2.84 1.46 2.44", "Si -2.87 1.46 2.44 → -2.84 1.46 2.44", "O 0.00 -3.25 -0.22 → 0.00 -3.29 -0.20"]}, "run_times": ["r²SCAN single point, in the DFT code, 2 runs (81 atoms): 8 s each on 16 vCPUs (AMD EPYC).", "HSE06 single point, in the DFT code, 2 runs (81 atoms): 46 to 47 s each on 16 vCPUs (AMD EPYC).", "RPA+ single point on r²SCAN's orbitals, in the DFT code, 2 runs (81 atoms): 504 to 1,503 s each on 32 vCPUs (AMD EPYC, Intel Xeon).", "RPA+ single point on HSE06's orbitals, in the DFT code, 2 runs (81 atoms): 553 to 582 s each on 32 vCPUs (AMD EPYC).", "CCSD(T) within RPA+ single point on HSE06's orbitals, in the DFT code, 2 runs (81 atoms): 1,516 to 1,650 s each on 32 vCPUs (AMD EPYC)."]}